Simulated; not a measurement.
{"formula": "BaGeSi", "space_group": "Pmmm", "property": "optical response and colour of a metal", "method": {"name": "r²SCAN", "program": "dft", "known_error": "In our tests on 21 metals, its reflectance near 633 nm missed the measured one by 4 percentage points in the median, but by 19 to 28 in copper, TiN and AuAl₂, and in an earlier test by 38 in VN."}, "notes": ["The spectrum is that of independent particles, without local fields or spin–orbit coupling. The free electrons' damping isn't calculated, but taken as 0.1 eV. The transitions between bands are smeared by 0.1 eV, and their lifetimes, which would smooth peaks and dips, are left out.", "A reflectance is a flat surface's at normal incidence, and the colour is that of its mirror reflection in daylight. They and ε are means over polarisations. The film is free-standing and has that mean ε, and the sunlight is AM1.5G. The sphere is far smaller than the wavelength, and a value for a range is a mean over photon energy. The dip is the lowest clear local minimum from 390 to 750 nm, and its place is only rough.", "The lowest plasmon is taken as the first energy at which ε₁ rises through zero with an ε₂ under 2, or under 5 if that zero is sharp. The strongest peak of energy loss can lie far higher. Over 8 eV ε₁ often grazes zero, so the plasmon can be many eV wide, and another zero could have counted. Its energy hasn't been tested against measurement."], "caution": "The crystal's structure or ground state is in some doubt; see the notes after the results.", "values": {"unscreened_plasma_energy_of_free_electrons_eV": 3.47, "least_unscreened_plasma_energy_over_polarisations_eV": 2.55, "polarisation_of_plasmon_and_onset": "along a", "lowest_plasmon_eV": 11.57, "interband_onset_eV": null, "reflectance_percent": {"450 nm": 41, "550 nm": 36, "633 nm": 34, "650 nm": 34}, "permittivity_at_633_nm": {"ε1": 7.4, "ε2": 10}, "dip_in_reflectance": {"wavelength_nm": 740, "reflectance_percent": 31}, "interband_ε2": {"0.5 eV": 22, "0.75 eV": 17, "1 eV": 10, "1.25 eV": 7.0, "1.5 eV": 8.9, "2 eV": 10, "3 eV": 14, "5 eV": 8.5}, "colour_CIELAB": {"L*": 67, "a*": -1, "b*": -6, "C*": 6}, "sunlight_absorbed_by_an_opaque_piece_percent": 58, "daylight_through_a_10_nm_film_percent": 37, "width_of_hyperbolic_range_eV": 0.0, "absorption_of_a_small_sphere_in_water_um2_per_um3": {"400 to 700 nm": 11, "700 to 1350 nm": 11}, "mean_interband_ε2_from_800_to_2500_nm": 12}, "structure": {"cell": {"a": 4.05, "b": 4.942, "c": 8.437}, "sites": [["Ba", "1a", 0, 0, 0], ["Ba", "1d", 0.5, 0, 0.5], ["Ge", "2r", 0, 0.5, 0.2986], ["Si", "2t", 0.5, 0.5, 0.1394]], "relaxed_in": "r²SCAN", "starting_structure": "a calculated one from the Alexandria database"}, "ground_state": {"method": "r²SCAN", "program": "dft", "energy_above_hull_meV_per_atom": 65, "magnetic_order": "none"}, "notes_on_the_results": {"notes": ["The free electrons' plasma energy is 3.47 eV (4.0 along a, 2.5 along b and 3.7 along c). The plasmon is given for light polarised along a, where the crystal conducts best. That polarisation's ε₁ first rises through zero at 1.12 eV, but with an ε₂ of 6.8 that is too damped to count as a plasmon. The lowest zero that is sharp, or has little loss, is the plasmon at 11.57 eV.", "Up to 8 eV, the mean ε₂ of the transitions between bands has a local peak of 14 at 2.9 eV. For light polarised along a, the ε₂ of the transitions between bands is already over 1 at 0.3 eV, the lowest energy that is looked at, so no onset is given. A clear window, in which it stays under 1 just above the plasmon, is looked for only where the plasmon lies under 5 eV.", "At 633 nm, by axis, ε is 9.1 + 11i along a, 5.2 + 3.2i along b and 7.8 + 16i along c. Depending on the polarisation, it reflects 38% along a, 20% along b and 45% along c, a contrast of 25 points.", "Between 0.5 and 5 eV, a small sphere of it in water absorbs with its most prominent peak at 1.15 eV, where its cross-section for each volume is 14 μm² per μm³ and ε is −2.7 + 6.4i for the polarisation that absorbs most. By 5 eV that cross-section has risen further, to 59. The sphere's plasmon needs ε₁ near −3.5 and a small ε₂.", "From 2.93 eV to 5.89 eV, ε₁ is negative for one polarisation and positive for another, and that is the widest of several such stretches. But to count as hyperbolic it has to be larger in size than ε₂ in both, and no such range is 0.05 eV wide. Within that stretch it comes nearest at 4.50 eV, where ε is −5.4 + 9.0i along a, 5.3 + 8.7i along b and −1.7 + 8.2i along c.", "The remaining notes are on the crystal's structure and ground state.", "Another structure of this formula, one from the Materials Project in space group P2_13, lies 18 meV per atom below the crystal."]}, "run_times": {"this_property": ["r²SCAN single point with independent-particle optics (6 atoms, 378 k-points, 189-point k-mesh for the optics, 86 bands, k·p interpolation between the k-points): 46 s on 4 vCPUs (AMD EPYC)."]}}